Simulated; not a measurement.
{"formula": "MnWO4", "space_group": "P2/c", "property": "the band gap in LAK, TASK, mTASK or HLE17, semilocal stand-ins for a hybrid", "method": {"name": "a meta-GGA made for gaps, starting from the crystal as relaxed in r²SCAN+U (U = 1.7 eV on Mn and 3 eV on W)", "program": "VASP 6.6.1", "settings": {"functional": "TASK"}, "run_in": "TASK", "in_general": "Each meta-GGA is self-consistent on the ground state's structure and magnetic order, without spin–orbit coupling. Against measured gaps, our mean signed errors for s–p semiconductors and for insulators over 4.5 eV were: TASK +0.1 and −0.5 eV, mTASK +0.4 and +0.5, LAK −0.2 and −2.4, HLE17 −0.3 and −1.7, and r²SCAN −0.6 and −2.5. All were low for oxides with empty d shells, and TASK averaged −0.7 in oxides and fluorides. VASP gives the levels, and our own scripts find the band edges. Any check in GPAW calls Libxc through a wrapper of our own for LAK and HLE17, and makes some of its PAW files afresh."}, "values": {"band_gap_in_TASK_in_eV": 2.54, "excess_of_the_least_direct_gap_over_the_band_gap_in_TASK_in_eV": 0.09}, "structure": {"cell": {"a": 4.824, "b": 5.771, "c": 5, "beta": 91.1}, "sites": [["Mn", "2e", 0, 0.1816, 0.25], ["W", "2f", 0.5, 0.6799, 0.25], ["O", "4g", 0.2483, 0.1263, 0.6048], ["O", "4g", 0.2898, 0.3969, 0.0578]], "relaxed_in": "r²SCAN+U (U = 1.7 eV on Mn and 3 eV on W)", "starting_structure": "a measured one from the Crystallography Open Database"}, "notes_on_the_results": {"notes": ["Band gap in TASK, by VASP, on the structure and in the magnetic order that r²SCAN+U gave: 2.54 eV, indirect. The least direct gap is 2.63 eV. That is in the zone of the magnetic cell, which is twice as large as the crystal's primitive cell and folds its bands.", "Band gap in r²SCAN+U itself, by our DFT code in the ground state: 2.58 eV, indirect.", "Moments within atomic spheres in TASK: Mn 4.25 μB (r²SCAN+U has 4.18)."]}, "run_times": {"this_calculation": ["VASP, TASK ground state and band-edge search, including its r²SCAN start (24 atoms, 36 k-points, spin-polarised): 98 min on 16 vCPUs (Intel Xeon)."]}}